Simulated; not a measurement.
{"formula": "Fe2Ge", "space_group": "P-62m", "property": "magnetocrystalline anisotropy and orbital moments", "method": {"name": "r²SCAN with spin–orbit coupling, in the projected form, by second variation, summed by tetrahedra, without the spins' canting", "program": "dft", "known_error": "On 20 ferromagnetic metals in our tests, given their measured structures and orders, it had the measured easy direction for 16 and the anisotropy constant within a factor of two for 10, but another order can reverse its sign. r²SCAN has no unique form for spins that can tilt. On 60 random magnets with small cells, in the DFT code but with smearing, older PAW data and coarser k-meshes, the spin–orbit part in its multicollinear form, which we trust less, differed from the projected form's by a median of 21%, and had the other sign for 6."}, "notes": ["The anisotropy is for 0 K, and includes the dipolar energy. We haven't tested the orbital moments against measurements.", "An element's sites are numbered as they come in the structure.", "The remaining notes are on the crystal's structure and ground state.", "r²SCAN puts the magnetic metals Cr, Fe and Co too low in energy beside many of their compounds, so one that has been made can seem unstable, most of all where that element is among its competing phases.", "r²SCAN can give a metal moments that are too large, or that the real one lacks, and can choose the wrong order."], "caution": "The crystal's structure or ground state is in some doubt; see the notes after the results.", "structure": {"cell": {"a": 6.528, "c": 3.047}, "sites": [["Fe", "3f", 0.3892, 0, 0], ["Fe", "3g", 0.7268, 0, 0.5], ["Ge", "1a", 0, 0, 0], ["Ge", "2d", "1/3", "2/3", 0.5]], "relaxed_in": "r²SCAN", "starting_structure": "a calculated one from the Open Quantum Materials Database"}, "values": {"anisotropy_constant_MJ_per_m3": -0.67, "anisotropy_energy_meV_per_magnetic_atom": -0.078, "easy_plane_at_right_angles_to": "c", "direction_is_clear_of_the_k_point_error": true, "field_that_turns_it_out_of_the_plane_T": 1.2, "spin_magnetisation_T": 1.38, "orbital_moments_μB": {"spins along c": {"Fe1": 0.06, "Fe2": 0.045}, "spins along a": {"Fe1": 0.064, "Fe2": 0.056}}}, "ground_state": {"method": "r²SCAN", "program": "dft", "energy_above_hull_meV_per_atom": 107, "magnetic_order": "ferromagnetic"}, "notes_on_the_results": {"notes": ["Spin–orbit coupling is added to the collinear state by second variation. In r²SCAN the spin moments within atomic spheres are Fe1 2.65, Fe2 2.12, Ge1 −0.09, Ge2 −0.10 μB.", "The spins lie in the plane at right angles to c. Along c they cost 0.078 meV per magnetic atom more, so K = −0.67 MJ/m³, to within about 0.04 from the k-points and how they are summed.", "In meV per magnetic atom, the energy along a less that along c is made of −0.093 from spin–orbit coupling in second variation with smearing, +0.007 from removing the smearing and +0.007 from the dipolar fields between the atoms (without a sample's shape). Half the change in each element's spin–orbit energy is Fe −0.072, Ge −0.020. That splits what two elements cause together equally between them, and would add up to the first part if second order were exact.", "Orbital moments are means over a site's atoms, projected on orthogonalised (Löwdin) atomic orbitals, in second variation, and positive where parallel to the atom's spin.", "As a magnet it has no easy axis, and so no magnetic hardness.", "The dipolar part is summed over the spin density of the run without spin–orbit coupling. It leaves out each atom's field on itself, taking an atom to be all the points that lie nearest to it.", "In its projected form, r²SCAN sees the spin density only along the direction that is being tested, so a tilt of the spins away from that direction has no exchange field. Symmetry lets the spins cant when they lie along some of these directions. The projected form leaves out the energy of that canting, which can exceed the whole anisotropy, and reverse its sign.", "The finest k-mesh has 3,456 points. The directions' energies are summed on it by tetrahedra, which have no smearing but converge more slowly with the k-mesh. The density, the spin and orbital moments and the elements' shares have a Gaussian smearing of 0.1 eV. The PAW data and the cutoff, of 561 eV, are the defaults of the DFT code.", "The remaining notes are on the crystal's structure and ground state.", "Another structure of this formula, one built by analogy with a form of Ni₂Ge, in space group Pnma, lies 25 meV per atom below the crystal."]}, "run_times": {"this_property": ["r²SCAN single point (9 atoms, 432 k-points, spin-polarised): 32 s on 4 vCPUs (Intel Xeon).", "NumPy and SciPy, dipolar sum over the spin density: 6 s on 4 vCPUs (Intel Xeon).", "r²SCAN single point with force-theorem magnetic anisotropy, continued from the converged state (9 atoms, 432 k-points, 3,456-point k-mesh for the non-self-consistent bands, spin-polarised): 5.4 min on 4 vCPUs (Intel Xeon).", "Together these used 24 vCPU-minutes."]}}